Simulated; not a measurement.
{"material": "amorphous Ga₄₀Sn₃₆Zn₂₄ oxide", "nominal_atomic_percent": {"Ga": 15.62, "O": 60.94, "Sn": 14.06, "Zn": 9.38}, "how_its_cells_were_made": "The learned potential PET-MAD-S 1.6 cooled 6 melts of about 100 atoms (starting temperature 3300 to 3700 K) at 72 to 82 K/ps, with its pressure corrected to DFT's, to 45% of their starting temperature, and then to 300 K in a few ps. VASP, in r²SCAN+rVV10 without spin, then relaxed each glass's atoms and volume at 0 K. Springs kept the hot anions from pairing. So fast a quench leaves more disorder than a real glass has, and the composition may really crystallise or unmix.", "cell": "Number 1 of 6. One cell's values scatter about the glass's.", "atoms_in_the_cell": {"Ga": 16, "O": 61, "Sn": 14, "Zn": 9}, "structure": {"method": "A learned potential's quench, last relaxed in r²SCAN+rVV10 by our DFT code.", "cubic_cell_side_angstrom": 10.631, "positions_angstrom": {"Ga": [[4.94, 10.25, 10.08], [4.74, 0.27, 7.08], [0.84, 3.78, 5.3], [9.21, 6.0, 6.24], [9.05, 7.14, 3.05], [10.33, 0.82, 10.48], [1.14, 1.7, 2.4], [4.8, 7.46, 10.44], [6.33, 0.86, 4.22], [4.35, 7.81, 5.56], [2.85, 5.45, 3.83], [0.1, 6.89, 0.18], [0.61, 9.45, 2.23], [6.29, 3.23, 7.49], [4.24, 5.0, 8.38], [8.09, 0.89, 6.59]], "O": [[3.0, 3.77, 9.25], [3.66, 8.91, 10.45], [9.83, 0.29, 6.76], [8.77, 5.33, 7.96], [7.87, 1.6, 4.93], [0.45, 6.1, 6.54], [5.26, 9.57, 8.4], [4.85, 5.21, 3.91], [6.86, 5.01, 0.86], [2.56, 5.87, 2.03], [8.75, 3.92, 10.01], [10.39, 8.28, 3.54], [1.05, 5.48, 9.99], [10.0, 6.1, 1.76], [0.58, 10.3, 8.94], [1.18, 8.2, 0.94], [8.38, 6.26, 4.55], [4.21, 3.76, 1.37], [5.57, 1.61, 8.16], [0.58, 7.8, 8.98], [0.91, 3.13, 7.06], [6.54, 1.78, 1.02], [6.51, 7.41, 9.57], [0.8, 5.39, 4.11], [9.39, 1.85, 1.15], [4.73, 1.31, 5.4], [10.59, 2.03, 9.06], [9.46, 9.87, 0.73], [8.0, 2.39, 7.66], [4.05, 1.06, 0.09], [6.27, 9.59, 0.6], [5.74, 7.89, 4.27], [7.74, 7.84, 1.94], [2.91, 7.09, 4.68], [8.27, 9.49, 8.79], [3.04, 0.72, 8.02], [1.2, 0.42, 0.92], [3.29, 6.33, 7.48], [2.93, 1.59, 2.96], [7.41, 10.23, 3.31], [6.6, 4.08, 5.71], [10.59, 0.29, 3.19], [8.63, 7.78, 6.89], [6.09, 4.64, 8.71], [3.91, 9.56, 5.88], [5.72, 7.12, 6.68], [0.67, 8.86, 6.21], [4.9, 10.54, 3.06], [2.32, 9.35, 3.14], [4.91, 7.38, 1.69], [8.59, 3.92, 2.78], [4.44, 3.7, 7.0], [5.71, 2.54, 3.45], [2.74, 3.86, 4.79], [8.98, 7.04, 10.16], [1.18, 3.42, 1.34], [3.94, 5.93, 10.08], [9.57, 4.09, 5.87], [0.32, 2.8, 3.76], [1.66, 0.81, 5.5], [6.76, 10.24, 6.39]], "Sn": [[3.2, 0.1, 4.35], [1.18, 1.13, 7.49], [6.08, 8.87, 2.61], [2.64, 4.57, 0.43], [1.5, 6.26, 8.17], [10.56, 4.39, 2.59], [4.67, 1.86, 1.82], [6.82, 8.56, 7.55], [7.86, 3.2, 1.04], [4.7, 3.44, 5.02], [10.06, 9.0, 7.76], [9.63, 3.48, 8.04], [8.0, 8.71, 0.05], [7.6, 5.58, 9.67]], "Zn": [[1.88, 9.5, 10.15], [8.17, 3.48, 4.64], [2.93, 7.82, 2.09], [5.33, 5.33, 2.0], [3.9, 2.15, 9.05], [0.08, 10.28, 4.99], [6.43, 6.11, 4.98], [8.78, 0.44, 2.35], [0.99, 7.42, 4.94]]}}, "density": {"method": "The volume that VASP's r²SCAN+rVV10 gave after the learned potential's quench.", "known_error": "It was 4% from the measured density (root mean square) in 45 oxide glasses and dense films.", "g_per_cm3": 6.0}, "thermal_conductivity": {"method": "Calculated by the harmonic theory of Allen and Feldman, in r²SCAN+rVV10 without spin, by our plane-wave PAW DFT code. That relaxed the cell's atoms again at its volume, to 0.003 eV/Å, and found its force constants by perturbation theory, at 500 eV and Γ. They were interpolated to 4×4×4 wavevectors, with the long-ranged forces of the Born charges. A mode's diffusivity sums its couplings to the others by the heat flux, and we gave that sum's delta function a Gaussian's standard deviation of 1.1 meV, which is four spacings of the lower half of the modes. The modes have Bose–Einstein statistics, and the structure is frozen at every temperature. Anharmonicity, the long free paths of sound waves, any electrons' heat and a film's interfaces are left out.", "known_error": "It usually reads low, and it failed its check on films. For about 55 bulk oxide glasses at room temperature, it gave a median 0.8 of the measured value, and 0.65 to 1.1 for eight in ten. About a quarter of those were measured as diffusivities, which we multiplied by our own heat capacities. For 19 oxide and nitride films the median was 0.8 too, but that range was 0.5 to 1.6, and it predicted the changes between one laboratory's films no better than assuming none. In–Zn and In–Ga–Zn oxides read 0.45 to 0.75, and no oxide of Hf or Zr could be checked. Other temperatures are nearly unchecked, and the cold values can be much lower still, as Si₃N₄'s was at 100 K.", "at_300_k_w_per_m_k": 0.852, "along_x_y_and_z_at_300_k_w_per_m_k": [0.842, 0.876, 0.839], "by_temperature_w_per_m_k": {"100 K": 0.455, "150 K": 0.611, "200 K": 0.721, "250 K": 0.798, "300 K": 0.852, "400 K": 0.92, "500 K": 0.957, "600 K": 0.98}}, "dielectric_response": {"method": "Perturbation theory in r²SCAN+rVV10 by our DFT code, on a shifted 2×2×2 mesh, with the ions' part from the harmonic modes at Γ. One soft mode can dominate that part in a cell.", "known_error": "These weren't themselves checked against measurements. In 356 oxide cells both constants were a median 2% above those of a method in VASP, whose static constant erred by about 25% against measured oxides. That one was 1.6 to 1.8 times too high for five of nine films with much La or Zr, and only 0.4 to 0.6 of the four highest measured constants, those of Nb₂O₅, SrTa₂O₆, LaLuO₃ and a bismuth borate.", "electronic_dielectric_constant": 4.04, "static_dielectric_constant": 12.4, "mean_born_charges_e": {"Ga": 3.05, "O": -2.04, "Sn": 3.99, "Zn": 2.21}}, "run_times": ["r²SCAN+rVV10 relaxation, perturbation theory with a field and Allen–Feldman sums in our DFT code (100 atoms): 707 s on 16 vCPUs (AMD EPYC)."]}